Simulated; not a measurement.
{"formula": "Co2PtNb4Se12", "space_group": "C2/m", "property": "electric field gradients and quadrupole couplings", "method": {"name": "r²SCAN+rVV10", "program": "dft", "known_error": "In our tests on 74 crystals, 83 quadrupole couplings of various elements lay typically 10% from the measured ones, and within 25% four times in five, though small ones can be far off."}, "notes": ["The gradients are for atoms at rest. Vzz is the tensor's principal value of largest size. A coupling is the size of eQVzz/h, for the isotope's tabulated quadrupole moment Q (Stone, IAEA, INDC(NDS)-0833, 2021). A site's number counts its element's sites in the structure's order.", "Spin–orbit coupling is left out, which can move the gradients at and beside Pt. In our tests it moved some heavy elements' by next to nothing, and Bi's in Bi₂Se₃ by over half."], "caution": "Some of these results are doubtful; see the notes after them.", "values": {"sites": {"Co": {"Vzz_1e21_V_per_m2": -4.62, "asymmetry": 0.45, "isotope": "59Co", "quadrupole_coupling_size_MHz": 46.9, "highest_NQR_line_MHz": 9.84}, "Pt": {"Vzz_1e21_V_per_m2": null}, "Nb1": {"Vzz_1e21_V_per_m2": -5.51, "asymmetry": 0.76, "Vzz_axis": "along a", "isotope": "93Nb", "quadrupole_coupling_size_MHz": 42.7, "highest_NQR_line_MHz": 6.76}, "Nb2": {"Vzz_1e21_V_per_m2": -8.4, "asymmetry": 0.92, "Vzz_axis": "at 34° to its shortest bond (to Se)", "isotope": "93Nb", "quadrupole_coupling_size_MHz": 65.0, "highest_NQR_line_MHz": 10.1}, "Se1": {"Vzz_1e21_V_per_m2": 14.5, "asymmetry": 0.24}, "Se2": {"Vzz_1e21_V_per_m2": 6.69, "asymmetry": 0.68}, "Se3": {"Vzz_1e21_V_per_m2": 14.6, "asymmetry": 0.69}, "Se4": {"Vzz_1e21_V_per_m2": -17.1, "asymmetry": 0.32}, "Se5": {"Vzz_1e21_V_per_m2": 15.3, "asymmetry": 0.7}, "Se6": {"Vzz_1e21_V_per_m2": 9.28, "asymmetry": 0.7}}}, "structure": {"cell": {"a": 13.11, "b": 3.401, "c": 19.231, "beta": 109.13}, "sites": [["Co", "4i", 0.2283, 0, 0.282], ["Pt", "2a", 0, 0, 0], ["Nb", "4i", 0.2585, 0, 0.594], ["Nb", "4i", 0.3789, 0, 0.8512], ["Se", "4i", 0.038, 0, 0.8838], ["Se", "4i", 0.1275, 0, 0.4522], ["Se", "4i", 0.1929, 0, 0.073], ["Se", "4i", 0.1873, 0, 0.7646], ["Se", "4i", 0.3768, 0, 0.3907], ["Se", "4i", 0.4018, 0, 0.7204]], "relaxed_in": "r²SCAN+rVV10", "starting_structure": "a calculated one from the Open Quantum Materials Database"}, "ground_state": {"method": "r²SCAN+rVV10", "program": "dft", "energy_above_hull_meV_per_atom": 0, "magnetic_order": "none"}, "notes_on_the_results": {"notes": ["In 10²¹ V/m², Vzz comes out as +12.3 (asymmetry 0.13) at Pt. That isn't given as a value, since it's what is left of large parts that cancel, on which our codes have disagreed.", "By Löwdin's projections, Nb1's d orbitals hold 4.09 electrons, and dxy + dx²−y² − (dxz + dyz)/2 − dz² is −0.06, with z along the axis of Vzz; Nb2's d orbitals hold 4.12 electrons, and dxy + dx²−y² − (dxz + dyz)/2 − dz² is −0.09, with z along the axis of Vzz. These counts move charge from anions to cations, so they compare only between sites with like neighbours, and to about 0.03 electron. A positive imbalance makes Vzz more positive, but uneven p orbitals, which aren't counted, often outweigh it.", "At Co, Se1, Se2, Se3, Se4, Se5 and Se6, a coarser mesh of k-points may change the gradient by up to a quarter, or by 0.04 × 10²¹ V/m² where it is small.", "Where the asymmetry is near 1, Vzz's sign and axis say little.", "The remaining notes are on the crystal's structure and ground state.", "The ground state's bands, in r²SCAN+rVV10, touch or overlap only slightly, and that functional can close a real gap."]}, "run_times": {"this_property": ["r²SCAN+rVV10 single point with electric field gradients, 2 runs (19 atoms): 46 s (216 k-points) and 84 s (480 k-points) on 16 vCPUs (Intel Xeon).", "r²SCAN+rVV10 single point (19 atoms, 216 k-points): 74 s on 16 vCPUs (Intel Xeon).", "Together these used 54 vCPU-minutes."]}}